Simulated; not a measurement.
{"material": "amorphous SiO₂/largely crystalline HfO₂ with an oxide layer of 75% Sn and 25% Ti", "family": "dipole layers between amorphous silica and largely crystalline hafnia", "design": {"dopant": "Ti", "codopant": "Sn", "share": 75}, "added_cations_1e14_per_cm2": {"Sn": 5.44, "Ti": 1.81}, "method": "Learned potentials made this structure. NEP89 quenched the two films, and PET-MAD relaxed them, and then, with every mass set to 25 u, melted the middle of the stack at 5000 K, held it at 3200 K for 4.5 ps, cooled it to 1400 K in 9 ps and then to 100 K, and relaxed it. r²SCAN at 500 eV (PAW, Γ point, dipole correction) then relaxed it for up to 12 steps, towards 0.12 eV/Å. Atoms tagged 0 stayed where the potentials put them, and those tagged 2 moved as one body. The undoped stacks' and crystalline oxides' values were calculated beforehand in the DFT code, with the same PAW files. A threshold shift is the vacuum step of a blank, which is the same stack with a layer of HfO₂, less this stack's.", "check_against_measurements": "This method missed its check: for six elements, differences between mean shifts were 0.32 V off, where 0.25 was allowed and predicting no change gives 0.44. That supports a large change's direction, and not its size. The other quantities are unchecked. No measured shift was compared for Sn. Measured with Ti alone, in other stacks: about +0.25 V for 1 nm of its oxide (Maeng et al., Applied Physics Letters 96, 082905, 2010).", "limits": "There is no silicon channel, gate metal or fixed charge, and the layer was put at the interface by hand. The potentials have no explicit long-range electrostatics. PET-MAD's energies favour large dipoles more than r²SCAN's do, so it probably exaggerates differences between layers. The slab's free faces can set its gap. The melt's height is fixed by an assumed volume for each oxide, which the added thickness mostly repeats.", "note": "This is one small glass. Its step scatters from glass to glass by 0.6 to 1.2 V, depending on the layer, so only the mean of many is a prediction. A state's shares are as the DFT code divides it among the atoms, and another division would give other shares.", "zero_of_the_shifts": "The blank only adds HfO₂ to HfO₂, which should shift nothing, yet its vacuum step lies 0.26 ± 0.05 V from that of the stack with no layer, for an unknown cause. So the zero of these shifts is unsure by about that much, and those from the blank were mostly more negative than the measured ones. This layer's mean shift is negative from the blank and positive from the stack with no layer, so the calculation doesn't show which way it moves a threshold.", "threshold_shift_of_all_cells_V": {"mean": -0.177, "standard_error": 0.064, "cells": 120, "mean_from_the_stack_with_no_layer": 0.059}, "r2SCAN": {"vacuum_step_hafnia_less_silica_eV": -1.234, "slab_gap_eV": 2.884, "highest_filled_state_shares": {"O": 0.95, "Si": 0.0, "Hf": 0.05, "Sn": 0.0, "Ti": 0.0}, "lowest_empty_state_shares": {"O": 0.54, "Si": 0.03, "Hf": 0.01, "Sn": 0.3, "Ti": 0.12}, "threshold_shift_V": -0.627, "largest_force_left_eV_per_angstrom": 1.19, "dopants": {"Sn": {"effective_coordination_number": 4.97, "oxygen_bond_angstrom": 2.02, "share_of_its_oxygens_on_Si": 0.55, "share_of_its_oxygens_on_Hf": 0.27}, "Ti": {"effective_coordination_number": 3.74, "oxygen_bond_angstrom": 1.847, "share_of_its_oxygens_on_Si": 0.0, "share_of_its_oxygens_on_Hf": 0.56}}, "Si_O_Si_bridges": 41, "oxygens_on_one_Si": 14, "O_O_bonds": 0}, "structure_from_the_learned_potentials": {"cell_angstrom": [10.5, 10.5, 29.0], "elements": "O O O O Si O Si O O O O O Si O O Si Si Si O Si Si O O O Si O Si O O Si O O O Si O O O O O Si Si O O Si O O O O O Si Si O O O O O O Si Si O Si O O O Si Si O O Si O O Si O Hf Hf O O O O O O O O O O O O Hf O O Hf Hf O O O Hf Hf O O Hf O Hf Hf O Hf Hf Hf Hf O O Hf O Hf O O O O O O O O O O Hf O O O O Hf Hf Hf Hf O O O O Hf O Hf O O Hf O O Sn O O Ti O Sn O O O O Sn O O O O O O Sn Sn Ti O Sn O O", "tags": "010011110010000101000110111100010010000011101100100010111111000110101101212112222211122112221222111211121121112222121111211121222112122222212111111111111111111111111111", "positions_angstrom": [[7.958, 3.794, 7.553], [6.092, 8.571, 9.976], [5.118, 6.359, 5.253], [9.864, 5.05, 6.002], [2.884, 9.745, 9.448], [4.248, 3.486, 11.666], [8.694, 4.611, 13.438], [6.435, 9.979, 12.122], [9.252, 0.925, 7.704], [0.346, 1.408, 5.571], [0.645, 6.127, 15.448], [6.62, 9.999, 7.567], [1.799, 3.466, 8.515], [5.679, 4.941, 7.342], [5.818, 0.955, 5.394], [9.934, 9.038, 16.354], [1.825, 1.175, 6.249], [6.079, 8.508, 11.592], [1.164, 7.209, 6.46], [4.845, 2.131, 5.944], [5.746, 4.946, 5.709], [5.958, 3.783, 9.594], [6.666, 2.021, 11.757], [1.703, 10.051, 6.254], [1.017, 1.416, 10.341], [7.623, 0.661, 19.819], [8.188, 6.511, 11.196], [4.212, 5.707, 10.585], [5.318, 7.782, 7.582], [0.31, 5.913, 7.034], [3.46, 8.271, 5.908], [10.126, 3.899, 13.401], [8.858, 8.914, 8.733], [5.643, 9.071, 8.516], [2.81, 8.952, 10.846], [2.117, 8.838, 8.333], [7.311, 4.863, 5.244], [4.976, 3.59, 5.192], [1.847, 2.175, 7.537], [2.095, 8.552, 6.734], [9.048, 7.38, 9.209], [0.847, 2.933, 9.726], [7.867, 0.473, 10.084], [9.296, 1.217, 6.075], [8.346, 5.089, 11.919], [3.295, 3.722, 9.104], [4.357, 10.012, 8.834], [9.771, 6.56, 8.059], [9.604, 7.284, 10.774], [6.4, 3.652, 8.025], [5.002, 7.804, 5.982], [8.697, 2.614, 5.499], [10.379, 0.343, 9.929], [8.28, 0.032, 5.525], [10.388, 5.627, 18.126], [8.73, 0.517, 12.686], [4.944, 9.214, 18.163], [9.057, 0.024, 9.057], [7.463, 0.638, 11.653], [2.404, 7.026, 12.659], [6.719, 10.214, 5.929], [3.318, 1.574, 5.671], [5.481, 2.404, 7.455], [1.129, 1.58, 11.922], [9.07, 0.43, 14.269], [8.514, 4.124, 6.056], [2.361, 0.738, 9.745], [6.064, 8.851, 5.305], [4.462, 4.164, 10.128], [7.194, 7.439, 12.066], [1.253, 4.799, 7.766], [3.103, 8.462, 12.354], [6.358, 2.398, 21.984], [8.886, 9.364, 19.603], [7.822, 2.396, 23.376], [10.155, 7.72, 20.144], [10.287, 4.098, 20.18], [1.105, 5.898, 21.987], [1.105, 9.403, 21.984], [1.108, 2.401, 21.993], [9.08, 9.411, 21.786], [3.869, 7.652, 23.743], [1.027, 9.028, 15.998], [2.556, 4.466, 19.528], [9.238, 9.472, 14.933], [6.675, 4.144, 23.806], [3.832, 9.412, 21.787], [0.969, 0.645, 18.322], [5.095, 5.932, 18.138], [3.867, 4.15, 23.753], [5.245, 7.646, 22.277], [7.827, 5.895, 23.375], [6.388, 7.477, 16.119], [1.43, 7.651, 23.796], [9.083, 2.399, 21.794], [5.239, 0.648, 22.276], [6.332, 4.286, 18.407], [9.878, 9.993, 17.708], [7.42, 9.457, 18.026], [10.489, 0.651, 22.278], [4.808, 0.776, 19.912], [6.395, 7.665, 18.147], [3.663, 9.125, 19.68], [6.68, 7.646, 23.802], [3.786, 6.018, 19.684], [6.145, 0.448, 18.295], [7.827, 9.4, 23.373], [3.735, 2.617, 19.697], [10.138, 2.327, 18.168], [10.175, 0.602, 20.12], [2.577, 5.898, 23.373], [6.354, 9.398, 21.987], [2.576, 2.4, 23.381], [9.115, 4.15, 23.75], [5.092, 4.143, 20.133], [1.423, 0.648, 23.805], [2.729, 9.539, 13.468], [7.736, 5.82, 17.954], [2.401, 0.82, 16.748], [7.78, 4.112, 19.801], [9.114, 0.648, 23.751], [9.324, 3.842, 16.197], [7.237, 2.349, 17.864], [9.055, 5.99, 19.65], [6.672, 0.648, 23.802], [1.97, 2.204, 19.051], [3.865, 0.651, 23.749], [1.426, 4.152, 23.808], [10.492, 7.651, 22.274], [8.804, 2.321, 19.684], [9.349, 5.852, 16.307], [10.491, 4.148, 22.282], [7.725, 7.627, 19.723], [9.082, 5.901, 21.79], [9.119, 7.652, 23.743], [3.834, 5.896, 21.79], [2.576, 9.403, 23.371], [3.832, 2.403, 21.795], [5.239, 4.145, 22.281], [3.738, 6.137, 15.273], [6.356, 5.894, 21.991], [0.925, 3.928, 18.421], [2.653, 7.487, 19.23], [2.056, 3.978, 16.617], [3.617, 5.511, 12.482], [7.911, 1.084, 15.172], [7.57, 3.465, 13.868], [2.159, 5.251, 15.362], [6.392, 4.348, 16.278], [7.699, 2.852, 15.908], [7.715, 6.476, 9.616], [0.091, 1.097, 14.476], [2.649, 1.743, 14.426], [5.438, 5.19, 13.36], [1.148, 2.689, 13.502], [4.71, 8.068, 12.345], [4.969, 2.757, 14.79], [2.342, 4.373, 13.624], [2.05, 10.122, 19.485], [8.388, 5.816, 14.472], [5.104, 7.602, 20.206], [5.709, 5.921, 15.261], [5.724, 3.113, 13.042], [3.99, 1.996, 16.191], [5.194, 0.791, 16.484], [1.859, 10.465, 14.958], [4.552, 2.875, 17.855], [9.212, 7.745, 16.878]]}, "structure_after_r2SCAN": {"cell_angstrom": [10.5, 10.5, 29.0], "elements": "O O O O Si O Si O O O O O Si O O Si Si Si O Si Si O O O Si O Si O O Si O O O Si O O O O O Si Si O O Si O O O O O Si Si O O O O O O Si Si O Si O O O Si Si O O Si O O Si O Hf Hf O O O O O O O O O O O O Hf O O Hf Hf O O O Hf Hf O O Hf O Hf Hf O Hf Hf Hf Hf O O Hf O Hf O O O O O O O O O O Hf O O O O Hf Hf Hf Hf O O O O Hf O Hf O O Hf O O Sn O O Ti O Sn O O O O Sn O O O O O O Sn Sn Ti O Sn O O", "tags": "010011110010000101000110111100010010000011101100100010111111000110101101212112222211122112221222111211121121112222121111211121222112122222212111111111111111111111111111", "positions_angstrom": [[7.958, 3.794, 7.553], [6.111, 8.558, 9.967], [5.118, 6.359, 5.253], [9.864, 5.05, 6.002], [2.885, 9.763, 9.427], [4.241, 3.239, 11.607], [8.761, 4.494, 13.315], [6.614, 9.821, 12.177], [9.252, 0.925, 7.704], [0.346, 1.408, 5.571], [0.803, 5.963, 15.294], [6.62, 9.999, 7.567], [1.799, 3.466, 8.515], [5.679, 4.941, 7.342], [5.818, 0.955, 5.394], [10.187, 8.879, 16.164], [1.825, 1.175, 6.249], [6.127, 8.423, 11.573], [1.164, 7.209, 6.46], [4.845, 2.131, 5.944], [5.746, 4.946, 5.709], [5.944, 3.784, 9.59], [6.654, 1.845, 11.64], [1.703, 10.051, 6.254], [1.039, 1.426, 10.325], [7.886, 0.584, 19.698], [8.207, 6.427, 11.135], [4.209, 5.605, 10.712], [5.318, 7.782, 7.582], [0.31, 5.913, 7.034], [3.46, 8.271, 5.908], [10.271, 3.969, 13.363], [8.858, 8.914, 8.733], [5.643, 9.071, 8.516], [2.822, 8.956, 10.806], [2.117, 8.838, 8.333], [7.311, 4.863, 5.244], [4.976, 3.59, 5.192], [1.847, 2.175, 7.537], [2.095, 8.552, 6.734], [9.039, 7.383, 9.192], [0.824, 2.928, 9.703], [7.903, 0.393, 10.063], [9.296, 1.217, 6.075], [8.472, 4.998, 11.793], [3.281, 3.733, 9.109], [4.357, 10.012, 8.834], [9.771, 6.56, 8.059], [9.577, 7.289, 10.756], [6.4, 3.652, 8.025], [5.002, 7.804, 5.982], [8.697, 2.614, 5.499], [10.419, 0.328, 9.919], [8.28, 0.032, 5.525], [10.547, 5.451, 17.966], [8.862, 0.523, 12.616], [5.193, 9.107, 18.084], [9.096, 0.01, 9.047], [7.551, 0.535, 11.637], [2.388, 7.096, 12.633], [6.719, 10.214, 5.929], [3.318, 1.574, 5.671], [5.481, 2.404, 7.455], [1.195, 1.61, 11.899], [9.242, 0.39, 14.191], [8.514, 4.124, 6.056], [2.377, 0.756, 9.713], [6.064, 8.851, 5.305], [4.438, 4.076, 10.191], [7.147, 7.252, 12.04], [1.253, 4.799, 7.766], [3.125, 8.49, 12.306], [6.606, 2.3, 21.871], [9.121, 9.243, 19.486], [8.071, 2.298, 23.264], [10.383, 7.605, 20.004], [10.525, 4.01, 20.079], [1.353, 5.801, 21.874], [1.353, 9.305, 21.871], [1.356, 2.304, 21.881], [9.329, 9.314, 21.673], [4.117, 7.554, 23.63], [1.279, 8.92, 15.786], [2.805, 4.353, 19.513], [9.517, 9.413, 14.76], [6.923, 4.046, 23.693], [4.08, 9.315, 21.675], [1.147, 0.558, 18.245], [5.307, 5.872, 18.046], [4.115, 4.052, 23.641], [5.493, 7.549, 22.164], [8.076, 5.797, 23.263], [6.483, 7.482, 15.964], [1.678, 7.553, 23.683], [9.331, 2.301, 21.682], [5.487, 0.551, 22.163], [6.535, 4.221, 18.238], [10.164, 9.768, 17.581], [7.678, 9.357, 17.914], [10.737, 0.554, 22.166], [5.068, 0.688, 19.814], [6.615, 7.578, 17.974], [3.892, 9.016, 19.577], [6.928, 7.548, 23.689], [4.033, 5.928, 19.596], [6.402, 0.336, 18.22], [8.076, 9.302, 23.26], [3.983, 2.51, 19.593], [10.365, 2.286, 18.04], [10.419, 0.515, 19.985], [2.825, 5.801, 23.26], [6.603, 9.3, 21.874], [2.824, 2.302, 23.268], [9.363, 4.052, 23.637], [5.352, 4.031, 19.995], [1.671, 0.55, 23.692], [2.934, 9.656, 13.37], [7.934, 5.745, 17.792], [2.546, 0.786, 16.629], [8.018, 4.028, 19.625], [9.362, 0.55, 23.638], [9.118, 3.689, 15.963], [7.306, 2.258, 17.694], [9.258, 5.893, 19.528], [6.92, 0.551, 23.689], [2.215, 2.104, 18.933], [4.113, 0.554, 23.637], [1.675, 4.054, 23.695], [10.74, 7.553, 22.161], [9.034, 2.256, 19.563], [9.521, 5.617, 16.204], [10.739, 4.05, 22.169], [7.952, 7.515, 19.58], [9.33, 5.803, 21.677], [9.367, 7.554, 23.63], [4.083, 5.798, 21.677], [2.824, 9.305, 23.258], [4.08, 2.306, 21.682], [5.488, 4.047, 22.168], [4.073, 6.145, 14.764], [6.604, 5.796, 21.878], [1.205, 3.839, 18.396], [2.888, 7.381, 19.113], [2.328, 4.059, 16.573], [3.783, 5.71, 12.646], [8.072, 0.909, 15.14], [7.684, 3.296, 13.611], [2.422, 5.311, 15.318], [6.4, 4.383, 16.119], [7.44, 2.695, 15.626], [7.716, 6.454, 9.564], [0.251, 1.118, 14.404], [2.844, 1.806, 14.36], [5.666, 5.026, 13.133], [1.3, 2.744, 13.456], [4.728, 7.99, 12.292], [5.544, 2.358, 14.769], [2.508, 4.383, 13.618], [2.311, 10.046, 19.335], [8.291, 5.716, 14.344], [5.326, 7.505, 20.112], [6.194, 5.94, 14.899], [5.742, 2.979, 12.88], [4.174, 1.864, 16.136], [5.27, 0.602, 16.493], [1.996, 10.497, 14.849], [4.694, 2.811, 17.707], [9.39, 7.578, 16.555]]}, "run_times": ["melt and quench of 2 cells with the learned potential PET-MAD, 64 runs (168 atoms): 2,033 to 5,583 s each on 4 vCPUs (AMD EPYC, Intel Xeon).", "r²SCAN relaxation, 127 runs (168 atoms): 109 to 1,089 s each on 16 vCPUs (AMD EPYC, Intel Xeon).", "HSE06 single point, 3 runs (168 atoms): 490 to 1,494 s each on 16 vCPUs (AMD EPYC, Intel Xeon)."]}